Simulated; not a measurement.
{"formula": "KBePO4", "space_group": "Pna2_1", "property": "spontaneous polarisation and its reversal", "method": {"name": "r²SCAN, by the Berry phase along a path from a relaxed non-polar structure, at 0 K", "program": "The DFT code, with our own scripts for that structure, the path, the branch and the barrier", "known_error": "In our tests on 22 ferroelectric phases, the polarisation at 0 K was typically 28% from the one measured at finite temperature and usually too high, by half or more in all five with barriers under 5 meV per atom. At worst it was 6.6 times the measured one in SrBi₂Ta₂O₉ and 3.5 times in Sn₂P₂S₆, or 1.9 and 2.3 times other published values, which we took up only after seeing those misses. No measurement tests the barrier or the field."}, "notes": ["The polarisation is the change from the reference, a non-polar structure halfway to the reversed crystal, on the one branch that the Berry phase follows over 7 points of a path from there to the crystal, which are interpolated and not relaxed. It is the charge that this route carries, and one that moves other atoms, or turns whole molecules, can give another size or the opposite sign.", "The reference was relaxed with its symmetry held, and is given with its own axes, origin and order of sites.", "The reference is the top of the path. Another route could be easier.", "The ideal field comes from the path's steepest slope of the energy against the polarisation, with the whole crystal turning over at once. Real crystals switch at far lower fields, by moving the walls between domains, if they don't break down first.", "Of six far references that were found, DFT was given only the two that a learned potential, PET-OMat, chose after relaxing each itself. No value here is the potential's.", "References were sought only in the crystal's primitive cell. An antipolar order that needs a larger cell wasn't tried, and could lie far lower, even below the crystal.", "The remaining notes are on the crystal's structure and ground state.", "The gap in r²SCAN is typically 20 to 30% too narrow, by our tests."], "caution": "Some of these results are doubtful; see the notes after them.", "structure": {"cell": {"a": 8.342, "b": 8.503, "c": 4.93}, "sites": [["K", "4a", 0.0019, 0.2133, 0], ["Be", "4a", 0.1836, 0.4113, 0.5112], ["P", "4a", 0.191, 0.5813, 0.0126], ["O", "4a", 0.009, 0.5914, 0.0126], ["O", "4a", 0.241, 0.2388, 0.6096], ["O", "4a", 0.2474, 0.043, 0.2255], ["O", "4a", 0.2486, 0.4513, 0.2085]], "relaxed_in": "r²SCAN", "starting_structure": "a measured one from the Crystallography Open Database"}, "values": {"spontaneous_polarisation_μC_per_cm2": 2.2, "switching_barrier_upper_bound_meV_per_atom": 18.9, "polar_well_depth_upper_bound_meV_per_atom": 18.9, "ideal_switching_field_upper_bound_MV_per_cm": 261, "its_components_along_the_axes_μC_per_cm2": {"c": -2.2}, "quanta_between_branches_μC_per_cm2": {"c": 22.6}, "shifts_along_the_polarisation_Å": {"K": 0.07, "Be": 0.01, "P": 0.01, "O1": 0.01, "O2": -0.47, "O3": 0.23, "O4": 0.24}, "reference_band_gap_eV": 5.65, "reference_energy_above_the_crystal_meV_per_atom": 18.9, "reference_structure": {"space_group": "Pnma", "cell": {"a": 8.094, "b": 5.095, "c": 8.69}, "sites": [["K", "4c", 0.0322, 0.25, 0.1901], ["Be", "4c", 0.3288, 0.25, 0.8861], ["P", "4c", 0.2081, 0.25, 0.5528], ["O", "4c", 0.0245, 0.25, 0.5853], ["O", "4c", 0.3105, 0.25, 0.7004], ["O", "8d", 0.2405, 0.5074, 0.9581]]}}, "ground_state": {"method": "r²SCAN", "program": "dft", "energy_above_hull_meV_per_atom": 0, "magnetic_order": "none"}, "notes_on_the_results": {"notes": ["The shifts of the crystal's sites run from the reference to the crystal, and are measured from the mean of the O atoms. The largest shift in any direction is 0.76 Å, of O.", "The path has a gap at every point that was calculated.", "The search went on to far references, which take a large shear, or a shift of over 1.2 Å for some atom or 0.56 Å as a root mean square. Their paths' values are printed only for comparison, since a real crystal may well not switch by so long a route.", "A far one, in space group P2/c, lies 510 meV per atom above the crystal. Its unrelaxed path's barrier is 528 meV per atom, and it carries 47.4 μC/cm².", "A far one, in space group P-1, lies 247 meV per atom above the crystal. Its unrelaxed path's barrier is 937 meV per atom, and it carries 20.4 μC/cm²."]}, "run_times": {"this_property": ["r²SCAN relaxation, 5 runs (28 atoms): from 9 s (36 k-points, 2 steps) to 29 s (24 k-points, 15 steps) on 16 vCPUs (AMD EPYC), summing to 85 s.", "r²SCAN single point, 3 runs (28 atoms): from 10 s (120 k-points) to 16 s (112 k-points) on 16 vCPUs (AMD EPYC), summing to 37 s.", "r²SCAN single point with band energies, 6 runs (28 atoms): from 7 s (36 k-points, bands at 7 k-points) to 16 s (36 k-points, bands at 112 k-points) on 16 vCPUs (AMD EPYC), summing to 68 s.", "r²SCAN single point with band energies (28 atoms, 24 k-points, bands at 4 k-points): 15 s on 4 vCPUs (AMD EPYC).", "r²SCAN single point with Berry-phase polarisation, 8 runs (28 atoms): from 50 s (45 k-points) to 98 s (60 k-points) on 4 vCPUs (AMD EPYC), summing to 9.0 min.", "r²SCAN single point with Berry-phase polarisation, 20 runs (28 atoms): from 29 s (60 k-points) to 57 s (45 k-points) on 16 vCPUs (AMD EPYC), summing to 14 min.", "The learned potential PET-OMat, screening of polarisation-switching paths (28 atoms, 6 paths): 89 s on 4 vCPUs (AMD EPYC).", "Together these used 5.4 vCPU-hours."]}}